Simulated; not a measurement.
{"formula": "Ni2AsSe3", "space_group": "P-3m1", "property": "plasma frequency and Fermi velocity", "method": {"name": "r²SCAN+rVV10", "program": "The DFT code and BoltzTraP2 26.3.1", "known_error": "In our tests on 28 metals, its plasma frequencies missed the measured ones by 13% in the median and were mostly too high, most of all in the magnets Fe and FeSn, at 1.7 and 2.6 times the measured."}, "notes": ["BoltzTraP2 interpolated the bands from 2234 irreducible k-points. The sums over the Fermi surface are at 300 K, without spin–orbit coupling. The plasma frequency is Drude's, unscreened. All electrons are taken to have one mean free path λ, which isn't calculated. Correlations that make electrons heavier are left out."], "values": {"plasma_frequency_eV": 4.42, "rms_fermi_velocity_1e5_m_per_s": 5.02, "resistivity_times_mean_free_path_1e-16_ohm_m2": 14.1, "lowest_plasma_frequency_eV": 3.46, "highest_plasma_frequency_eV": 4.83, "resistivity_times_mean_free_path_along_best_axis_1e-16_ohm_m2": 12.1, "resistivity_times_mean_free_path_along_worst_axis_1e-16_ohm_m2": 21.1}, "structure": {"cell": {"a": 7.128, "c": 4.752}, "sites": [["Ni", "1a", 0, 0, 0], ["Ni", "3e", 0.5, 0, 0], ["As", "2d", "1/3", "2/3", 0.2661], ["Se", "6i", 0.1718, 0.8282, 0.7521]], "relaxed_in": "r²SCAN+rVV10", "starting_structure": "a calculated one from the Alexandria database"}, "ground_state": {"method": "r²SCAN+rVV10", "program": "dft", "energy_above_hull_meV_per_atom": 76, "magnetic_order": "none"}, "notes_on_the_results": {"notes": ["The plasma frequency is 4.83 eV in the ab plane and 3.46 along c, with a root mean square of 4.42. On their own k-mesh, these sums have 0.52 states per eV and atom at the Fermi level.", "The resistivity times λ is 12.1 × 10⁻¹⁶ Ω m² in the ab plane and 21.1 along c, with a harmonic mean of 14.1."]}, "run_times": {"this_property": ["r²SCAN+rVV10 single point with band energies, 13 runs (12 atoms, 243 k-points): from 16 s (bands at 119 k-points) to 53 s (bands at 320 k-points) on 16 vCPUs (Intel Xeon), summing to 6.9 min.", "BoltzTraP2, band interpolation and Boltzmann transport, 5 runs (12 atoms, 6 bands): from 6 s (62 irreducible k-points) to 33 s (2,234 irreducible k-points) on 4 vCPUs (Intel Xeon), summing to 60 s.", "Together these used 1.9 vCPU-hours."]}}